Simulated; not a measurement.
{"material": "amorphous B₀.₈Nb₀.₂O₁.₇ on Si", "family": "amorphous insulators on silicon, germanium and other cubic channels", "design": {"channel": "Si", "host": "B", "guest": "Nb", "share": 0.2, "nitrogen": 0}, "what": "one periodic stack of amorphous B₀.₈Nb₀.₂O₁.₇ and Si(001), with two interfaces", "formula": "Nb10B40O101Si88", "method": "A stack is periodic, with two abrupt interfaces on Si(001), and has no native oxide, interlayer, hydrogen or fixed charge. The insulator has just enough extra anions to take the electrons of the faces' cut bonds. The insulator was melted and quenched between the faces by the learned potential PET-MAD, with every mass set to 25 u, under restraints that keep the channel whole, its back bonds free of anions, the anions apart and the film unpolarised. Then r²SCAN relaxed it for up to about eight steps at one k-point, with the channel's inner planes held, and lined up the two sides by the potentials at their atoms. The insulator's edges are medians over 6 cells of the glass alone, which PET-MAD quenched and r²SCAN relaxed. They are from PBE0 with 1/ε∞ of exact exchange, in one snapshot of PET-MAD's zero-point and 300 K vibrations. The channel's edges are HSE06's at r²SCAN's lattice, with the valence edge raised as spin–orbit coupling raises r²SCAN's. The code is our DFT code, but for the channel's lattice and spin–orbit shift and the glass's ε∞, which are VASP's.", "check_against_measurements": {"summary": "This method failed its check, against internal photoemission from one group on 12 channels and photoemission from seven groups on silicon. Between channels, a change in the insulator's conduction edge over the channel's valence edge was 0.68 eV off (root mean square), where 0.5 was allowed and predicting no change gives 0.70. A change of insulator was 0.69 eV off for electrons, against 0.64, and 0.87 for holes, against 0.92. Without silica, both were about twice as far off as predicting no change. Against internal photoemission, the conduction edges of insulators other than silica lay 0.5 eV too low on silicon, on average, and 0.5 eV too high on germanium. Barriers for holes were 0.7 eV too high on average, and Al₂O₃'s and HfO₂'s on silicon 0.9 to 2.3 eV too high. Nine of the alloy channels weren't compared, SiGe among them. The channel's gap, which the barrier for electrons subtracts, is unchecked, as are the density, the permittivity and the bonds.", "properties": {}}, "caveats": ["The potential feels no long-range field, and it sets where the ions near the interface end up, and so the interface's dipole. Melting eight pairs again in r²SCAN moved their mean barriers by up to 0.7 eV, and the standard errors leave that out.", "A stack has a gap if r²SCAN gives it over 0.3 eV at its one k-point. The others are averaged in, and the mean is unsound if they are the majority.", "By our own rule, a cell is partly crystallised if its cations' strongest Bragg peak is over half a perfect crystal's. Glassy ones have 0.15 to 0.4 of it, and some lie between.", "The hybrid's gaps of these glasses can miss those of real films by about 2 eV either way. Silica's is 9.9 eV against a measured 8.9 (Afanas'ev and Stesmans, 2000)."], "this_stack": {"electron_barrier_ev": null, "hole_barrier_ev": null, "r2scan_gap_at_one_k_point_ev": 0.116}, "mean_of_all_stacks": {"electron_barrier_ev": null, "hole_barrier_ev": null, "percent_with_a_gap": 30.0}, "partly_crystallised": false, "strongest_bragg_peak_of_the_cations": 0.185, "mean_atom_of_the_channel_faces": {"bonds_to_insulator_anions": 2.0, "bonds_to_insulator_cations": 0.0, "bonds_along_the_face": 0.0, "share_with_under_four_bonds": 0.0}, "largest_force_left_ev_angstrom": 0.102, "quench_ps": 13.8, "structure_from_learned_potential": {"lattice_angstrom": [[10.88, 0.0, 0.0], [0.0, 10.88, 0.0], [0.0, 0.0, 33.744]], "sites_fractional": [["Si", 0.0242, 0.0274, 0.4037], ["Si", 0.2336, 0.2273, 0.3989], ["Si", 0.9756, 0.479, 0.4018], ["Si", 0.2734, 0.7793, 0.4049], ["Si", 0.4804, 0.9819, 0.4012], ["Si", 0.7707, 0.2765, 0.4015], ["Si", 0.5224, 0.5153, 0.3988], ["Si", 0.7263, 0.7184, 0.4027], ["Si", 0.1222, 0.3741, 0.3622], ["Si", 0.3747, 0.12, 0.3601], ["Si", 0.1262, 0.8788, 0.3644], ["Si", 0.3741, 0.6299, 0.3637], ["Si", 0.6301, 0.3763, 0.3598], ["Si", 0.8777, 0.1279, 0.3635], ["Si", 0.6256, 0.8706, 0.3641], ["Si", 0.8726, 0.6221, 0.3619], ["Si", 0.9991, 0.2497, 0.3216], ["Si", 0.2477, 0.9975, 0.3213], ["Si", 0.0011, 0.7512, 0.324], ["Si", 0.2496, 0.5018, 0.3235], ["Si", 0.5006, 0.2494, 0.3222], ["Si", 0.7505, 0.9997, 0.3242], ["Si", 0.5003, 0.7506, 0.3223], ["Si", 0.7518, 0.5013, 0.3203], ["Si", 0.125, 0.125, 0.2821], ["Si", 0.375, 0.375, 0.2821], ["Si", 0.125, 0.625, 0.2821], ["Si", 0.375, 0.875, 0.2821], ["Si", 0.625, 0.125, 0.2821], ["Si", 0.875, 0.375, 0.2821], ["Si", 0.625, 0.625, 0.2821], ["Si", 0.875, 0.875, 0.2821], ["Si", 0.0, 0.0, 0.2418], ["Si", 0.25, 0.25, 0.2418], ["Si", 0.0, 0.5, 0.2418], ["Si", 0.25, 0.75, 0.2418], ["Si", 0.5, 0.0, 0.2418], ["Si", 0.75, 0.25, 0.2418], ["Si", 0.5, 0.5, 0.2418], ["Si", 0.75, 0.75, 0.2418], ["Si", 0.125, 0.375, 0.2015], ["Si", 0.375, 0.125, 0.2015], ["Si", 0.125, 0.875, 0.2015], ["Si", 0.375, 0.625, 0.2015], ["Si", 0.625, 0.375, 0.2015], ["Si", 0.875, 0.125, 0.2015], ["Si", 0.625, 0.875, 0.2015], ["Si", 0.875, 0.625, 0.2015], ["Si", 0.0, 0.25, 0.1612], ["Si", 0.25, 0.0, 0.1612], ["Si", 0.0, 0.75, 0.1612], ["Si", 0.25, 0.5, 0.1612], ["Si", 0.5, 0.25, 0.1612], ["Si", 0.75, 0.0, 0.1612], ["Si", 0.5, 0.75, 0.1612], ["Si", 0.75, 0.5, 0.1612], ["Si", 0.125, 0.125, 0.1209], ["Si", 0.375, 0.375, 0.1209], ["Si", 0.125, 0.625, 0.1209], ["Si", 0.375, 0.875, 0.1209], ["Si", 0.625, 0.125, 0.1209], ["Si", 0.875, 0.375, 0.1209], ["Si", 0.625, 0.625, 0.1209], ["Si", 0.875, 0.875, 0.1209], ["Si", 0.9948, 0.0002, 0.0798], ["Si", 0.2522, 0.249, 0.0817], ["Si", 0.9964, 0.4992, 0.0788], ["Si", 0.256, 0.7447, 0.0806], ["Si", 0.4997, 0.9984, 0.0809], ["Si", 0.7577, 0.2483, 0.0801], ["Si", 0.5014, 0.4976, 0.0808], ["Si", 0.7523, 0.7523, 0.0787], ["Si", 0.124, 0.3648, 0.0412], ["Si", 0.3797, 0.1289, 0.0416], ["Si", 0.1268, 0.8721, 0.0436], ["Si", 0.3784, 0.6166, 0.0386], ["Si", 0.6342, 0.3779, 0.0423], ["Si", 0.875, 0.1251, 0.0357], ["Si", 0.6222, 0.8776, 0.0389], ["Si", 0.8757, 0.6286, 0.036], ["Si", 0.0362, 0.2193, 0.9974], ["Si", 0.2378, 0.0115, 0.0061], ["Si", 0.039, 0.7272, 0.0004], ["Si", 0.2324, 0.5006, 0.0014], ["Si", 0.5204, 0.2449, 0.0033], ["Si", 0.715, 0.0292, 0.998], ["Si", 0.5203, 0.7279, 0.9994], ["Si", 0.7252, 0.5218, 0.998], ["O", 0.659, 0.4003, 0.9013], ["O", 0.6118, 0.795, 0.6105], ["B", 0.0516, 0.9859, 0.7169], ["B", 0.8426, 0.6623, 0.5422], ["B", 0.8659, 0.9945, 0.4701], ["O", 0.7997, 0.6794, 0.5051], ["O", 0.0094, 0.185, 0.665], ["B", 0.7372, 0.3608, 0.6454], ["O", 0.8655, 0.1476, 0.6126], ["B", 0.9013, 0.2051, 0.6483], ["Nb", 0.5194, 0.7925, 0.7903], ["O", 0.2833, 0.475, 0.4697], ["O", 0.0455, 0.4575, 0.5865], ["O", 0.6217, 0.6158, 0.4152], ["B", 0.1236, 0.1345, 0.6705], ["O", 0.9643, 0.6108, 0.9151], ["O", 0.4115, 0.796, 0.8444], ["O", 0.3061, 0.6075, 0.8499], ["O", 0.8796, 0.603, 0.7023], ["B", 0.6347, 0.8386, 0.6473], ["O", 0.2539, 0.2998, 0.5336], ["B", 0.8352, 0.9992, 0.9275], ["B", 0.0329, 0.5492, 0.6147], ["Nb", 0.7785, 0.223, 0.572], ["O", 0.1356, 0.1083, 0.9891], ["O", 0.2104, 0.3942, 0.7859], ["B", 0.2788, 0.4228, 0.7537], ["O", 0.2703, 0.3519, 0.8518], ["Nb", 0.3522, 0.6338, 0.5632], ["O", 0.532, 0.95, 0.8083], ["O", 0.6469, 0.5541, 0.7251], ["O", 0.037, 0.1998, 0.8865], ["O", 0.3231, 0.3347, 0.7283], ["O", 0.667, 0.4426, 0.665], ["O", 0.9031, 0.1019, 0.9351], ["O", 0.4873, 0.1296, 0.678], ["O", 0.2324, 0.6755, 0.5238], ["O", 0.8205, 0.2879, 0.6646], ["O", 0.8343, 0.6138, 0.809], ["O", 0.0344, 0.7734, 0.9539], ["O", 0.3796, 0.4594, 0.5583], ["B", 0.118, 0.7399, 0.8053], ["O", 0.8974, 0.2727, 0.5366], ["B", 0.9908, 0.5013, 0.5517], ["O", 0.3048, 0.9288, 0.9729], ["O", 0.1581, 0.6701, 0.7741], ["O", 0.537, 0.9458, 0.5643], ["B", 0.0304, 0.1783, 0.8466], ["O", 0.8479, 0.7754, 0.7603], ["O", 0.6355, 0.8953, 0.878], ["B", 0.5469, 0.827, 0.5774], ["O", 0.0419, 0.5438, 0.4395], ["O", 0.6151, 0.1379, 0.9857], ["Nb", 0.8923, 0.9822, 0.7909], ["O", 0.6233, 0.6265, 0.9856], ["O", 0.2943, 0.6645, 0.6091], ["Nb", 0.4822, 0.9736, 0.8656], ["Nb", 0.416, 0.2365, 0.8762], ["B", 0.7147, 0.5865, 0.8194], ["O", 0.8723, 0.544, 0.5538], ["O", 0.6948, 0.4774, 0.8365], ["O", 0.5439, 0.1208, 0.8897], ["O", 0.2597, 0.4364, 0.9575], ["O", 0.4635, 0.7855, 0.9587], ["B", 0.2236, 0.2145, 0.6094], ["O", 0.4662, 0.4367, 0.4362], ["O", 0.9953, 0.7608, 0.8107], ["O", 0.7509, 0.0083, 0.4472], ["B", 0.5434, 0.053, 0.6526], ["O", 0.5354, 0.3347, 0.8477], ["O", 0.4938, 0.7368, 0.5556], ["B", 0.3047, 0.7339, 0.8433], ["O", 0.4034, 0.4347, 0.9086], ["O", 0.1442, 0.0612, 0.7025], ["B", 0.8904, 0.7144, 0.7934], ["B", 0.7552, 0.9054, 0.8661], ["O", 0.3368, 0.2406, 0.9264], ["B", 0.3169, 0.3533, 0.5645], ["B", 0.3543, 0.3958, 0.4475], ["B", 0.9744, 0.496, 0.8984], ["O", 0.4696, 0.1481, 0.7665], ["O", 0.8519, 0.8898, 0.4961], ["O", 0.1324, 0.1285, 0.4147], ["B", 0.9402, 0.7563, 0.5989], ["O", 0.9752, 0.936, 0.6882], ["O", 0.5794, 0.9384, 0.6637], ["B", 0.1931, 0.3282, 0.8198], ["O", 0.0556, 0.5095, 0.5175], ["B", 0.1595, 0.2204, 0.5418], ["B", 0.957, 0.1814, 0.5123], ["B", 0.9845, 0.1895, 0.9226], ["B", 0.5834, 0.0532, 0.5778], ["O", 0.7857, 0.8877, 0.8275], ["B", 0.7681, 0.4306, 0.9185], ["O", 0.7156, 0.7715, 0.6701], ["O", 0.0291, 0.6671, 0.6001], ["O", 0.8804, 0.1052, 0.4949], ["O", 0.6963, 0.2188, 0.4391], ["O", 0.1802, 0.6518, 0.9158], ["Nb", 0.464, 0.2313, 0.7242], ["O", 0.144, 0.1766, 0.5799], ["O", 0.7939, 0.7641, 0.4419], ["O", 0.3667, 0.7376, 0.7681], ["O", 0.0354, 0.9669, 0.7558], ["O", 0.5442, 0.0619, 0.4365], ["O", 0.9546, 0.0932, 0.8301], ["O", 0.1961, 0.7882, 0.8329], ["O", 0.9345, 0.8461, 0.627], ["Nb", 0.1621, 0.5873, 0.4795], ["O", 0.5727, 0.0985, 0.6151], ["O", 0.8585, 0.7585, 0.5682], ["O", 0.9695, 0.9748, 0.4438], ["B", 0.6283, 0.4048, 0.8615], ["O", 0.0145, 0.2724, 0.9523], ["O", 0.4594, 0.3453, 0.9736], ["Nb", 0.7387, 0.6998, 0.7198], ["O", 0.6002, 0.3431, 0.7242], ["O", 0.1006, 0.2456, 0.8207], ["O", 0.8727, 0.4241, 0.8958], ["O", 0.7595, 0.9598, 0.9574], ["O", 0.015, 0.5234, 0.6537], ["O", 0.6485, 0.1274, 0.5517], ["O", 0.2189, 0.1658, 0.6464], ["O", 0.6083, 0.7988, 0.7423], ["O", 0.0376, 0.7296, 0.6776], ["B", 0.6664, 0.0948, 0.4424], ["O", 0.7266, 0.3523, 0.6041], ["Nb", 0.251, 0.5054, 0.8909], ["B", 0.64, 0.4443, 0.7052], ["O", 0.8449, 0.94, 0.8924], ["B", 0.0624, 0.6804, 0.9273], ["O", 0.0835, 0.4553, 0.8837], ["O", 0.1289, 0.6072, 0.9949], ["O", 0.3576, 0.1019, 0.8479], ["O", 0.3093, 0.5419, 0.7448], ["O", 0.3136, 0.2994, 0.6014], ["B", 0.9849, 0.8366, 0.6644], ["B", 0.814, 0.7824, 0.4816], ["O", 0.3779, 0.8821, 0.4176], ["O", 0.7761, 0.4573, 0.9579], ["O", 0.3053, 0.2867, 0.4371], ["O", 0.8727, 0.3778, 0.417], ["B", 0.9796, 0.6176, 0.6789], ["O", 0.2146, 0.7192, 0.4448], ["O", 0.7908, 0.062, 0.7624], ["B", 0.2779, 0.6497, 0.7626], ["B", 0.386, 0.8779, 0.9472], ["B", 0.3683, 0.3583, 0.944], ["O", 0.3887, 0.92, 0.9097], ["O", 0.6205, 0.6673, 0.812], ["O", 0.0822, 0.1854, 0.512]]}, "structure_after_r2scan": {"lattice_angstrom": [[10.88, 0.0, 0.0], [0.0, 10.88, 0.0], [0.0, 0.0, 33.744]], "sites_fractional": [["Si", 0.0265, 0.0305, 0.4038], ["Si", 0.2338, 0.2297, 0.3992], ["Si", 0.9763, 0.4763, 0.4007], ["Si", 0.278, 0.7821, 0.4036], ["Si", 0.4841, 0.9827, 0.4019], ["Si", 0.7717, 0.2767, 0.4011], ["Si", 0.5232, 0.519, 0.3994], ["Si", 0.7273, 0.7198, 0.4036], ["Si", 0.124, 0.3743, 0.3618], ["Si", 0.3769, 0.1218, 0.3614], ["Si", 0.1274, 0.8809, 0.3647], ["Si", 0.376, 0.6309, 0.3636], ["Si", 0.6293, 0.378, 0.3607], ["Si", 0.8784, 0.1283, 0.3636], ["Si", 0.6276, 0.8713, 0.3645], ["Si", 0.8736, 0.6239, 0.3627], ["Si", 0.9997, 0.2499, 0.3214], ["Si", 0.2498, 0.9995, 0.3216], ["Si", 0.0022, 0.7522, 0.324], ["Si", 0.2509, 0.5028, 0.3232], ["Si", 0.5011, 0.2505, 0.3224], ["Si", 0.7514, 0.0001, 0.3239], ["Si", 0.5021, 0.7517, 0.3222], ["Si", 0.7522, 0.502, 0.3208], ["Si", 0.125, 0.125, 0.2821], ["Si", 0.375, 0.375, 0.2821], ["Si", 0.125, 0.625, 0.2821], ["Si", 0.375, 0.875, 0.2821], ["Si", 0.625, 0.125, 0.2821], ["Si", 0.875, 0.375, 0.2821], ["Si", 0.625, 0.625, 0.2821], ["Si", 0.875, 0.875, 0.2821], ["Si", 0.0, 0.0, 0.2418], ["Si", 0.25, 0.25, 0.2418], ["Si", 0.0, 0.5, 0.2418], ["Si", 0.25, 0.75, 0.2418], ["Si", 0.5, 0.0, 0.2418], ["Si", 0.75, 0.25, 0.2418], ["Si", 0.5, 0.5, 0.2418], ["Si", 0.75, 0.75, 0.2418], ["Si", 0.125, 0.375, 0.2015], ["Si", 0.375, 0.125, 0.2015], ["Si", 0.125, 0.875, 0.2015], ["Si", 0.375, 0.625, 0.2015], ["Si", 0.625, 0.375, 0.2015], ["Si", 0.875, 0.125, 0.2015], ["Si", 0.625, 0.875, 0.2015], ["Si", 0.875, 0.625, 0.2015], ["Si", 0.0, 0.25, 0.1612], ["Si", 0.25, 0.0, 0.1612], ["Si", 0.0, 0.75, 0.1612], ["Si", 0.25, 0.5, 0.1612], ["Si", 0.5, 0.25, 0.1612], ["Si", 0.75, 0.0, 0.1612], ["Si", 0.5, 0.75, 0.1612], ["Si", 0.75, 0.5, 0.1612], ["Si", 0.125, 0.125, 0.1209], ["Si", 0.375, 0.375, 0.1209], ["Si", 0.125, 0.625, 0.1209], ["Si", 0.375, 0.875, 0.1209], ["Si", 0.625, 0.125, 0.1209], ["Si", 0.875, 0.375, 0.1209], ["Si", 0.625, 0.625, 0.1209], ["Si", 0.875, 0.875, 0.1209], ["Si", 0.9927, 0.0016, 0.0803], ["Si", 0.2504, 0.25, 0.082], ["Si", 0.9955, 0.4996, 0.0792], ["Si", 0.2541, 0.746, 0.0811], ["Si", 0.4981, 0.9996, 0.0811], ["Si", 0.7562, 0.2493, 0.0803], ["Si", 0.4995, 0.4994, 0.0812], ["Si", 0.7502, 0.7532, 0.0792], ["Si", 0.1205, 0.3638, 0.0411], ["Si", 0.3761, 0.1292, 0.0421], ["Si", 0.1235, 0.8731, 0.0446], ["Si", 0.3757, 0.6186, 0.0389], ["Si", 0.6306, 0.3784, 0.0429], ["Si", 0.872, 0.1245, 0.0357], ["Si", 0.6193, 0.8775, 0.0391], ["Si", 0.8719, 0.6281, 0.0369], ["Si", 0.0329, 0.2167, 0.9978], ["Si", 0.2342, 0.0116, 0.0076], ["Si", 0.0334, 0.7287, 0.0025], ["Si", 0.2273, 0.5039, 0.0031], ["Si", 0.5154, 0.2459, 0.0046], ["Si", 0.7092, 0.0309, 0.9989], ["Si", 0.5174, 0.7285, 0.0001], ["Si", 0.7205, 0.5224, 0.9996], ["O", 0.6473, 0.3996, 0.9035], ["O", 0.5824, 0.8004, 0.6122], ["B", 0.0382, 0.0074, 0.7176], ["B", 0.8345, 0.6656, 0.5445], ["B", 0.8775, 0.9946, 0.4731], ["O", 0.8024, 0.6792, 0.5064], ["O", 0.9981, 0.2389, 0.6751], ["B", 0.7175, 0.3867, 0.644], ["O", 0.8742, 0.1851, 0.6193], ["B", 0.894, 0.2504, 0.6545], ["Nb", 0.4877, 0.8001, 0.7904], ["O", 0.2819, 0.4782, 0.4727], ["O", 0.062, 0.4956, 0.5892], ["O", 0.6223, 0.6185, 0.4168], ["B", 0.1073, 0.1844, 0.6826], ["O", 0.9521, 0.6146, 0.916], ["O", 0.378, 0.8061, 0.843], ["O", 0.292, 0.6095, 0.8525], ["O", 0.8511, 0.6118, 0.7013], ["B", 0.608, 0.8492, 0.6479], ["O", 0.2612, 0.3057, 0.545], ["B", 0.8123, 0.0101, 0.9259], ["B", 0.0304, 0.5847, 0.6165], ["Nb", 0.7938, 0.2431, 0.5743], ["O", 0.1325, 0.1061, 0.9888], ["O", 0.1863, 0.4184, 0.7914], ["B", 0.2352, 0.4337, 0.7547], ["O", 0.2539, 0.3528, 0.8537], ["Nb", 0.341, 0.6535, 0.5627], ["O", 0.5026, 0.9577, 0.807], ["O", 0.6132, 0.5551, 0.7235], ["O", 0.024, 0.1991, 0.8861], ["O", 0.254, 0.3401, 0.7289], ["O", 0.6303, 0.4569, 0.6607], ["O", 0.8722, 0.1187, 0.9322], ["O", 0.4485, 0.1422, 0.6649], ["O", 0.2254, 0.6874, 0.5232], ["O", 0.805, 0.3301, 0.667], ["O", 0.8002, 0.6209, 0.807], ["O", 0.0249, 0.7751, 0.9558], ["O", 0.3764, 0.4798, 0.564], ["B", 0.0871, 0.7409, 0.806], ["O", 0.9207, 0.2769, 0.5399], ["B", 1.0, 0.5199, 0.5535], ["O", 0.3029, 0.9262, 0.9752], ["O", 0.1274, 0.6788, 0.7735], ["O", 0.5622, 0.9515, 0.5609], ["B", 0.0201, 0.1773, 0.8463], ["O", 0.8182, 0.7803, 0.7587], ["O", 0.6119, 0.8995, 0.8753], ["B", 0.5424, 0.8361, 0.5755], ["O", 0.0448, 0.5384, 0.4391], ["O", 0.6098, 0.1399, 0.9863], ["Nb", 0.8799, 0.9838, 0.7902], ["O", 0.6198, 0.6266, 0.9859], ["O", 0.2816, 0.697, 0.6075], ["Nb", 0.4561, 0.9778, 0.8661], ["Nb", 0.399, 0.2418, 0.8784], ["B", 0.6826, 0.5962, 0.8206], ["O", 0.8778, 0.553, 0.5577], ["O", 0.6691, 0.4913, 0.8405], ["O", 0.5219, 0.1208, 0.8915], ["O", 0.2545, 0.4432, 0.958], ["O", 0.461, 0.7849, 0.9586], ["B", 0.2236, 0.2521, 0.6227], ["O", 0.4629, 0.4448, 0.4372], ["O", 0.964, 0.766, 0.8099], ["O", 0.7562, 0.0119, 0.4554], ["B", 0.5266, 0.0652, 0.6473], ["O", 0.5227, 0.3342, 0.8498], ["O", 0.4836, 0.7525, 0.5527], ["B", 0.2777, 0.7335, 0.8446], ["O", 0.3943, 0.4293, 0.9085], ["O", 0.1223, 0.102, 0.7124], ["B", 0.8585, 0.721, 0.7922], ["B", 0.7315, 0.9149, 0.8641], ["O", 0.3227, 0.2411, 0.9289], ["B", 0.3171, 0.3757, 0.5739], ["B", 0.3512, 0.4027, 0.4483], ["B", 0.9616, 0.4996, 0.8998], ["O", 0.4199, 0.1494, 0.749], ["O", 0.8688, 0.8849, 0.4979], ["O", 0.1324, 0.1326, 0.4161], ["B", 0.9113, 0.7764, 0.601], ["O", 0.9795, 0.9748, 0.6826], ["O", 0.5584, 0.9536, 0.663], ["B", 0.1739, 0.3372, 0.8221], ["O", 0.0567, 0.517, 0.5184], ["B", 0.1704, 0.2242, 0.5548], ["B", 0.9794, 0.1745, 0.5188], ["B", 0.9679, 0.1936, 0.922], ["B", 0.6075, 0.0563, 0.5762], ["O", 0.763, 0.8968, 0.8254], ["B", 0.7572, 0.4313, 0.92], ["O", 0.6861, 0.7804, 0.6715], ["O", 0.013, 0.702, 0.6027], ["O", 0.9064, 0.1027, 0.4989], ["O", 0.7, 0.2174, 0.439], ["O", 0.1685, 0.6522, 0.9178], ["Nb", 0.3886, 0.2403, 0.7097], ["O", 0.1508, 0.1974, 0.5946], ["O", 0.7924, 0.7678, 0.4434], ["O", 0.3367, 0.7433, 0.7671], ["O", 0.0171, 0.9572, 0.7532], ["O", 0.5518, 0.0566, 0.4378], ["O", 0.9533, 0.0854, 0.8293], ["O", 0.1626, 0.7777, 0.8359], ["O", 0.8974, 0.8681, 0.6285], ["Nb", 0.1595, 0.5932, 0.4777], ["O", 0.583, 0.1047, 0.6125], ["O", 0.8268, 0.7609, 0.5717], ["O", 0.9723, 0.9755, 0.4439], ["B", 0.6111, 0.409, 0.8644], ["O", 0.0084, 0.2685, 0.9524], ["O", 0.4526, 0.3453, 0.9744], ["Nb", 0.706, 0.7016, 0.7196], ["O", 0.5135, 0.3646, 0.7119], ["O", 0.085, 0.2506, 0.8206], ["O", 0.8603, 0.4277, 0.8964], ["O", 0.7478, 0.9626, 0.957], ["O", 0.0054, 0.555, 0.655], ["O", 0.6852, 0.1275, 0.5531], ["O", 0.2126, 0.2189, 0.6622], ["O", 0.5789, 0.8013, 0.7427], ["O", 0.9959, 0.7594, 0.6818], ["B", 0.6725, 0.0938, 0.4449], ["O", 0.7209, 0.3718, 0.603], ["Nb", 0.2384, 0.5064, 0.8937], ["B", 0.586, 0.4564, 0.6993], ["O", 0.8195, 0.9523, 0.8903], ["B", 0.0507, 0.6828, 0.9291], ["O", 0.072, 0.4564, 0.8864], ["O", 0.1239, 0.6095, 0.9957], ["O", 0.337, 0.1063, 0.8493], ["O", 0.2726, 0.5494, 0.7431], ["O", 0.3097, 0.3378, 0.6132], ["B", 0.9584, 0.8659, 0.6645], ["B", 0.8195, 0.7827, 0.4825], ["O", 0.3812, 0.8832, 0.4185], ["O", 0.7698, 0.4566, 0.9592], ["O", 0.3019, 0.2942, 0.4374], ["O", 0.8738, 0.377, 0.4171], ["B", 0.9522, 0.6411, 0.6799], ["O", 0.2184, 0.7192, 0.4435], ["O", 0.7886, 0.0762, 0.7623], ["B", 0.2466, 0.6574, 0.7615], ["B", 0.3795, 0.8751, 0.9485], ["B", 0.3599, 0.3587, 0.9457], ["O", 0.3723, 0.9152, 0.9104], ["O", 0.5875, 0.676, 0.8137], ["O", 0.1028, 0.1687, 0.526]]}, "definitions": "The barrier for holes is the channel's valence edge less the insulator's, and that for electrons is the insulator's conduction edge less the channel's. By our own rule, the glass's valence edge passes over one filled level for every 20 anions, which in oxides usually puts it 0.2 to 0.7 eV under the highest, and with nitrogen can put it further. Its conduction edge passes over up to as many empty levels that are spread over fewer than ten atoms.", "notes_on_the_results": {"why_null": "Most of this design's stacks have no gap, so charge can cross their interfaces and pin the line-up. The mean barriers are left null, as are those of each stack with no gap."}, "run_times": ["r²SCAN and HSE06 on the channel's crystal in our DFT code (8 atoms): 26 s on 16 vCPUs (Intel Xeon).", "melt, quench and vibrations of the glass with PET-MAD, 6 runs (119 atoms): 2,079 to 3,097 s each on 4 vCPUs (AMD EPYC, Intel Xeon).", "r²SCAN relaxation of the glass in our DFT code, 6 runs (119 atoms): 499 to 1,182 s each on 16 vCPUs (AMD EPYC, Intel Xeon).", "levels of the glass in our DFT code, once with HSE06 and twice with dielectric-dependent PBE0, 6 runs (119 atoms): 272 to 757 s each on 16 vCPUs (AMD EPYC, Intel Xeon).", "melt and quench of the insulator on the channel with PET-MAD, 10 runs (239 atoms): 668 to 5,794 s each on 16 vCPUs (AMD EPYC, Intel Xeon).", "r²SCAN relaxation of the stack in our DFT code, 10 runs (239 atoms): 198 to 500 s each on 16 vCPUs (AMD EPYC, Intel Xeon)."]}